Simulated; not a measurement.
{"formula": "Rh4ZnAl3", "space_group": "Pmmm", "property": "optical response and colour of a metal", "method": {"name": "r²SCAN", "program": "dft", "known_error": "In our tests on 21 metals, its reflectance near 633 nm missed the measured one by 4 percentage points in the median, but by 19 to 28 in copper, TiN and AuAl₂, and in an earlier test by 38 in VN."}, "notes": ["The spectrum is that of independent particles, without local fields or spin–orbit coupling. The free electrons' damping isn't calculated, but taken as 0.1 eV. The transitions between bands are smeared by 0.1 eV, and their lifetimes, which would smooth peaks and dips, are left out.", "A reflectance is a flat surface's at normal incidence, and the colour is that of its mirror reflection in daylight. They and ε are means over polarisations. The film is free-standing and has that mean ε, and the sunlight is AM1.5G. The sphere is far smaller than the wavelength, and a value for a range is a mean over photon energy.", "The lowest plasmon is taken as the first energy at which ε₁ rises through zero with an ε₂ under 2, or under 5 if that zero is sharp. The strongest peak of energy loss can lie far higher. Over 8 eV ε₁ often grazes zero, so the plasmon can be many eV wide, and another zero could have counted. Its energy hasn't been tested against measurement."], "structure": {"cell": {"a": 2.975, "b": 4.215, "c": 8.418}, "sites": [["Rh", "1a", 0, 0, 0], ["Rh", "1c", 0, 0, 0.5], ["Rh", "2r", 0, 0.5, 0.2553], ["Zn", "1f", 0.5, 0.5, 0], ["Al", "1h", 0.5, 0.5, 0.5], ["Al", "2s", 0.5, 0, 0.2473]], "relaxed_in": "r²SCAN", "starting_structure": "a calculated one from the Alexandria database"}, "values": {"unscreened_plasma_energy_of_free_electrons_eV": 4.59, "least_unscreened_plasma_energy_over_polarisations_eV": 4.39, "polarisation_of_plasmon_and_onset": "none, as they are those of the mean ε", "lowest_plasmon_eV": 19.74, "interband_onset_eV": null, "reflectance_percent": {"450 nm": 49, "550 nm": 50, "633 nm": 51, "650 nm": 51}, "permittivity_at_633_nm": {"ε1": 1.5, "ε2": 18}, "interband_ε2": {"0.5 eV": 29, "0.75 eV": 19, "1 eV": 20, "1.25 eV": 22, "1.5 eV": 22, "2 eV": 18, "3 eV": 13, "5 eV": 4.5}, "colour_CIELAB": {"L*": 76, "a*": 1, "b*": 1, "C*": 2}, "sunlight_absorbed_by_an_opaque_piece_percent": 46, "daylight_through_a_10_nm_film_percent": 26, "width_of_hyperbolic_range_eV": 0.0, "absorption_of_a_small_sphere_in_water_um2_per_um3": {"400 to 700 nm": 16, "700 to 1350 nm": 6.2}, "mean_interband_ε2_from_800_to_2500_nm": 21}, "ground_state": {"method": "r²SCAN", "program": "dft", "energy_above_hull_meV_per_atom": 1, "magnetic_order": "none"}, "notes_on_the_results": {"notes": ["The free electrons' plasma energy is 4.59 eV (4.8 along a, 4.6 along b and 4.4 along c). The mean ε₁ first rises through zero at 1.02 eV, but with an ε₂ of 22 that is too damped to count as a plasmon. The lowest zero that is sharp, or has little loss, is the plasmon at 19.74 eV.", "Up to 8 eV, the mean ε₂ of the transitions between bands has a local peak of 9.6 at 6.4 eV. It is already over 1 at 0.3 eV, the lowest energy that is looked at, so no onset is given. A clear window, in which it stays under 1 just above the plasmon, is looked for only where the plasmon lies under 5 eV.", "Between 0.5 and 5 eV, a small sphere of it in water absorbs with its most prominent peak at 4.47 eV, where its cross-section for each volume is 64 μm² per μm³ and ε is −0.34 + 5.7i. The sphere's plasmon needs ε₁ near −3.5 and a small ε₂.", "From 2.22 eV to 2.74 eV, ε₁ is negative for one polarisation and positive for another, and that is the widest of several such stretches. But to count as hyperbolic it has to be larger in size than ε₂ in both, and no such range is 0.05 eV wide. Within that stretch it comes nearest at 2.62 eV, where ε is 0.38 + 15i along a, −0.47 + 14i along b and 0.52 + 16i along c."]}, "run_times": {"this_property": ["r²SCAN single point with independent-particle optics (8 atoms, 576 k-points, 288-point k-mesh for the optics, 100 bands, k·p interpolation between the k-points): 82 s on 4 vCPUs (AMD EPYC)."]}}